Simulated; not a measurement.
{"property": "energy of a planar fault", "host": "CuPd", "host_structure": "B2", "fault": "antiphase boundary on (1 1 2), with a shift of 1/2[1 1 -1]", "series": ["The antiphase boundary on (1 1 2), with a shift of 1/2[1 1 -1] in B2 crystals", "Planar faults in B2 CuPd"], "definition": "The energy is the excess over the perfect crystal, for each unit of the fault's area.", "method": "r²SCAN, with plane waves and PAW, in a periodic cell of 40 atoms with no vacuum, and one fault in its 24 Å. The learned potential PET-MAD relaxed 4 shaken starts, and 4 in cells doubled in the plane. r²SCAN relaxed the ideal structure, the potential's lowest and a shake of the best, with the atoms and the cell's third vector free. No atom was added or removed. The plane waves faded out smoothly about a cutoff of 450 eV, with Gaussian smearing of 0.2 eV, and energies are taken to zero width. It was relaxed on 10×8×2 k-points, and its energy is on 19×16×4. The DFT code's search for lower electronic states ran on each final structure, on the coarser mesh, and included magnetic ones. PBEsol, RPBE and LDA repeated it as single points on r²SCAN's structures, at 360, 360 and 360 eV. The structures were scaled by 0.994 for PBEsol, 1.022 for RPBE and 0.983 for LDA, which brings the pure host to that functional's own volume. There is no spin–orbit coupling, and no vibration or temperature. Neighbours are listed out to 3.15 Å, or to 1.22 times the nearest one's distance if that is more.", "known_errors": "This method missed its check against measurements. On 15 faults in eight ordered metals the median error was 41% (57 mJ/m²), 13 were too high, seven of them twofold or more, and only 52 of 75 pairs were in the right order. Cells half as long again moved 14 faults' energies by 1.2 mJ/m² (0.5%) on average, and at most by 9 (2.5%). A search with about three times the starts changed none of 19 boundaries drawn at random. A metal's expansion is an estimate, corrected by the finer mesh's stress and a guessed stiffness, and can differ by 0.05 Å from its relaxed structure's.", "fault_energy_mJ_per_m2": {"r2SCAN": 203, "PBEsol": 200, "RPBE": 174, "LDA": 208}, "agreement": "The methods agree on the sign. They span 34, or 17% of their mean size.", "at_the_fault_r2SCAN": {"energy_for_each_cell_of_the_plane_meV": 275.0, "area_of_that_cell_ang2": 21.75, "on_the_coarser_mesh_mJ_per_m2": 194, "expansion_along_the_normal_ang": 0.01, "nearest_inequivalent_atoms": [{"element": "Cu", "height_ang": -2.99, "neighbours_ang": "1 Pd at 2.539, 3 Pd at 2.562, 1 Pd at 2.565, 1 Pd at 2.598, 2 Pd at 2.603, 1 Cu at 2.933, 2 Cu at 2.969, 2 Cu at 2.995, 1 Cu at 3.097", "bader_charge_e": 0.25}, {"element": "Pd", "height_ang": -2.92, "neighbours_ang": "1 Cu at 2.565, 2 Cu at 2.572, 2 Cu at 2.591, 1 Cu at 2.598, 1 Cu at 2.606, 1 Cu at 2.653, 1 Pd at 2.883, 2 Pd at 2.941, 1 Pd at 2.992, 2 Pd at 3.001", "bader_charge_e": -0.25}, {"element": "Cu", "height_ang": -1.74, "neighbours_ang": "1 Cu at 2.484, 2 Pd at 2.534, 1 Pd at 2.558, 2 Pd at 2.572, 1 Pd at 2.578, 1 Pd at 2.603, 1 Cu at 2.982, 2 Cu at 2.995, 2 Cu at 3.033, 1 Pd at 3.093", "bader_charge_e": 0.23}, {"element": "Pd", "height_ang": -1.74, "neighbours_ang": "1 Cu at 2.558, 1 Cu at 2.572, 3 Cu at 2.603, 2 Cu at 2.627, 1 Pd at 2.683, 1 Cu at 2.919, 2 Pd at 2.941, 2 Pd at 2.971, 1 Pd at 2.987", "bader_charge_e": -0.23}, {"element": "Pd", "height_ang": -0.61, "neighbours_ang": "2 Cu at 2.534, 1 Cu at 2.539, 1 Cu at 2.581, 1 Cu at 2.595, 1 Pd at 2.683, 2 Pd at 2.699, 1 Pd at 2.883, 2 Cu at 2.949, 2 Pd at 2.971, 1 Cu at 3.093", "bader_charge_e": -0.21}, {"element": "Cu", "height_ang": -0.41, "neighbours_ang": "1 Cu at 2.484, 2 Cu at 2.508, 1 Pd at 2.581, 1 Pd at 2.595, 2 Pd at 2.627, 1 Pd at 2.653, 1 Pd at 2.919, 2 Pd at 2.949, 2 Cu at 3.033, 1 Cu at 3.097", "bader_charge_e": 0.21}, {"element": "Cu", "height_ang": 0.61, "neighbours_ang": "1 Cu at 2.484, 2 Cu at 2.508, 1 Pd at 2.581, 1 Pd at 2.595, 2 Pd at 2.627, 1 Pd at 2.653, 1 Pd at 2.919, 2 Pd at 2.949, 2 Cu at 3.033, 1 Cu at 3.097", "bader_charge_e": 0.21}, {"element": "Pd", "height_ang": 0.81, "neighbours_ang": "2 Cu at 2.534, 1 Cu at 2.539, 1 Cu at 2.581, 1 Cu at 2.595, 1 Pd at 2.683, 2 Pd at 2.699, 1 Pd at 2.883, 2 Cu at 2.949, 2 Pd at 2.971, 1 Cu at 3.093", "bader_charge_e": -0.21}, {"element": "Cu", "height_ang": 1.93, "neighbours_ang": "1 Cu at 2.484, 2 Pd at 2.534, 1 Pd at 2.558, 2 Pd at 2.572, 1 Pd at 2.578, 1 Pd at 2.603, 1 Cu at 2.982, 2 Cu at 2.995, 2 Cu at 3.033, 1 Pd at 3.093", "bader_charge_e": 0.23}, {"element": "Pd", "height_ang": 1.94, "neighbours_ang": "1 Cu at 2.558, 1 Cu at 2.572, 3 Cu at 2.603, 2 Cu at 2.627, 1 Pd at 2.683, 1 Cu at 2.919, 2 Pd at 2.941, 2 Pd at 2.971, 1 Pd at 2.987", "bader_charge_e": -0.23}]}, "starts_on_the_coarser_mesh_r2SCAN": [{"start": "the ideal structure", "atoms": 40, "energy_mJ_per_m2": 194, "sideways_move_from_the_ideal_ang": 0.02, "ended": "as the one given"}, {"start": "the potential's lowest", "atoms": 40, "energy_mJ_per_m2": 194, "sideways_move_from_the_ideal_ang": 0.0}, {"start": "a shake of the best", "atoms": 40, "energy_mJ_per_m2": 194, "sideways_move_from_the_ideal_ang": 0.02}], "perfect_crystal_r2SCAN": {"space_group": "Pm-3m (221)", "unstrained_cell_to_which_the_indices_refer": {"a_ang": 2.98, "b_ang": 2.98, "c_ang": 2.98, "alpha": 90.0, "beta": 90.0, "gamma": 90.0}, "bulk_modulus_at_fixed_shape_and_sites_GPa": 173, "atoms": [{"element": "Cu", "neighbours_ang": "8 Pd at 2.581, 6 Cu at 2.980", "bader_charge_e": 0.25}, {"element": "Pd", "neighbours_ang": "8 Cu at 2.581, 6 Pd at 2.980", "bader_charge_e": -0.25}]}, "structure_r2SCAN": {"space_group": "P2_1/m (11)", "cell_ang": [[4.214, 0.0, 0.0], [0.0, 5.161, 0.0], [0.0, -0.88, 24.345]], "atoms_ang": ["Cu 2.107 3.450 0.602", "Pd 2.107 0.871 0.600", "Cu 0.000 1.730 1.821", "Pd 0.000 4.312 1.815", "Cu 2.107 0.009 3.033", "Pd 2.107 2.589 3.035", "Cu 0.000 3.449 4.242", "Pd 0.000 0.866 4.257", "Cu 2.107 1.723 5.466", "Pd 2.107 4.305 5.467", "Cu 0.000 -0.004 6.694", "Pd 0.000 2.585 6.673", "Cu 2.107 3.431 7.892", "Pd 2.107 0.846 7.899", "Cu 0.000 1.707 9.076", "Pd 0.000 4.271 9.145", "Cu 2.107 -0.012 10.330", "Pd 2.107 2.591 10.324", "Cu 0.000 3.418 11.657", "Pd 0.000 0.830 11.459", "Cu 2.107 4.324 12.673", "Pd 2.107 1.750 12.872", "Cu 0.000 2.593 14.000", "Pd 0.000 -0.010 14.007", "Cu 2.107 0.874 15.254", "Pd 2.107 3.471 15.185", "Cu 0.000 4.311 16.438", "Pd 0.000 1.735 16.431", "Cu 2.107 2.584 17.636", "Pd 2.107 -0.004 17.658", "Cu 0.000 0.858 18.864", "Pd 0.000 3.437 18.864", "Cu 2.107 4.293 20.088", "Pd 2.107 1.715 20.074", "Cu 0.000 2.571 21.297", "Pd 0.000 -0.008 21.296", "Cu 2.107 0.851 22.510", "Pd 2.107 3.430 22.516", "Cu 0.000 4.291 23.728", "Pd 0.000 1.710 23.730"]}, "run_times": ["r²SCAN relaxation of the perfect crystal, in the DFT code (2 atoms): 21 s on 8 vCPUs (AMD EPYC).", "a search of a boundary's structures on the learned potential PET-MAD (40 atoms): 48 s on 16 vCPUs (AMD EPYC).", "r²SCAN relaxation of a fault, with single points of it and of the perfect crystal, in the DFT code (40 atoms): 3,140 s on 16 vCPUs (Intel Xeon).", "PBEsol search for the perfect crystal's volume, in the DFT code (2 atoms): 13 s on 8 vCPUs (AMD EPYC 9755).", "PBEsol single points on r²SCAN's structures, in the DFT code (40 atoms): 1,692 s on 16 vCPUs (Intel Xeon).", "RPBE search for the perfect crystal's volume, in the DFT code (2 atoms): 22 s on 8 vCPUs (AMD EPYC 9755).", "RPBE single points on r²SCAN's structures, in the DFT code (40 atoms): 532 s on 16 vCPUs (Intel Xeon 6975P-C).", "LDA search for the perfect crystal's volume, in the DFT code (2 atoms): 9 s on 8 vCPUs (AMD EPYC 9755).", "LDA single points on r²SCAN's structures, in the DFT code (40 atoms): 436 s on 16 vCPUs (Intel Xeon 6975P-C)."]}